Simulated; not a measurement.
{"formula": "Rh3Ir2Pt", "space_group": "P4/mmm", "property": "relaxed structure and formation energy", "method": {"name": "r²SCAN", "program": "dft", "known_error": "On alloys and other crystals with few anions or none in our tests, it missed measured formation enthalpies by 0.05 eV per atom and volumes by 1.5% on average. Its competing phases and elements may have used any of our builds. Put on one zero, their energies agreed within 0.13 meV per atom in nine of ten, but about one magnetic run in fifty ended in another state."}, "notes": ["A learned potential took the relaxation's first steps, and DFT finished it. No distortion of lower symmetry was looked for, except any that an order of spins or orbitals brings, so the crystal may be unstable against one.", "The values with spin–orbit coupling rest on a further run, with no atom moved. All the others leave it out.", "The hull is built from a list of measured and predicted phases of these elements, in the same method. Most of those were relaxed by a learned potential and then loosely by DFT, which in a few left the potential's cell as it was.", "In our tests the cohesive energies of 22 transition metals missed by 0.4 eV per atom on average, and a compound carries its elements' errors in proportion.", "The states at the Fermi level are averaged over about 0.1 eV.", "A label such as Rh1 counts that element's sites, in the structure's order.", "The formation energy is relative to fcc Rh, fcc Ir and fcc Pt.", "Our list of phases has no other structure of this formula, so none was compared."], "structure": {"cell": {"a": 2.709, "c": 11.555}, "sites": [["Rh", "1a", 0, 0, 0], ["Rh", "2g", 0, 0, 0.3265], ["Ir", "2h", 0.5, 0.5, 0.1665], ["Pt", "1d", 0.5, 0.5, 0.5]], "relaxed_in": "r²SCAN", "before_relaxation": {"source": "a calculated one from the Alexandria database", "space_group": "P4/mmm", "cell": {"a": 2.734, "c": 11.661}, "sites": [["Rh", "1a", 0, 0, 0], ["Rh", "2g", 0, 0, 0.3266], ["Ir", "2h", 0.5, 0.5, 0.166], ["Pt", "1d", 0.5, 0.5, 0.5]]}}, "values": {"formation_energy_eV_per_atom": -0.035, "energy_above_hull_meV_per_atom": 8, "cohesive_energy_eV_per_atom": 6.08, "band_gap_eV": 0.0, "states_at_fermi_level_per_eV_per_atom": 1.12, "unenhanced_sommerfeld_coefficient_mJ_per_K2_per_mol_of_atoms": 2.65, "density_g_per_cm3": 17.39, "volume_Å3_per_atom": 14.14, "magnetic_order": "none", "formation_energy_with_spin_orbit_eV_per_atom": -0.045, "band_gap_with_spin_orbit_eV": 0.0, "states_at_fermi_level_with_spin_orbit_per_eV_per_atom": 1.11, "dimensions_of_bonding": 3, "is_polar": false, "nearest_neighbours_Å": {"Rh–Ir": 2.66, "Pt–Pt": 2.71, "Rh–Rh": 2.71}, "neighbours": {"Rh1": "4 Rh at 2.71 Å and 8 Ir at 2.72 Å [cuboctahedron]", "Rh2": "4 Ir at 2.66 Å, 4 Rh at 2.71 Å and 4 Pt at 2.77 Å [cuboctahedron]", "Ir": "8 Rh (4 at 2.66 and 4 at 2.72 Å) and 4 Ir at 2.71 Å [cuboctahedron]", "Pt": "4 Pt at 2.71 Å and 8 Rh at 2.77 Å [cuboctahedron]"}, "shortest_distances_of_other_pairs_Å": {"Ir–Pt": 3.85}, "lowest_mixture_of_other_formulas": [{"formula": "Rh2IrPt", "space_group": "P4/mmm", "share_of_atoms": 0.667, "formation_energy_eV_per_atom": -0.05, "structure_is_from": "our own calculations"}, {"formula": "Rh4Ir5", "space_group": "I4/mmm", "share_of_atoms": 0.25, "formation_energy_eV_per_atom": -0.028, "structure_is_from": "OQMD"}, {"formula": "Rh2Ir", "space_group": "Immm", "share_of_atoms": 0.083, "formation_energy_eV_per_atom": -0.025, "structure_is_from": "Alexandria"}], "energy_above_that_mixture_meV_per_atom": 8}, "notes_on_the_results": {"notes": ["No lower state came from starting with parallel or opposed spins."]}, "run_times": {"relaxation_and_ground_state": ["The learned potential PET-MAD, first guess at the structure, which DFT may not use (6 atoms): 23 s on 4 vCPUs (Intel Xeon).", "r²SCAN single point, 21 runs: from 7 s (6 atoms, 507 k-points, light settings) to 33 s (12 atoms, 200 k-points, spin-polarised, light settings) on 4 vCPUs (AMD EPYC), summing to 5.5 min.", "r²SCAN relaxation (6 atoms, 484 k-points, 5 steps): 15 s on 4 vCPUs (AMD EPYC).", "r²SCAN relaxation (6 atoms, 972 k-points, 3 steps): 7 s on 16 vCPUs (AMD EPYC).", "r²SCAN single point with band energies (6 atoms, 512 k-points, bands at 241 k-points): 21 s on 4 vCPUs (AMD EPYC).", "r²SCAN single point with density of states (6 atoms, 363 k-points, 2,904-point k-mesh for the density of states): 11 s on 4 vCPUs (AMD EPYC).", "r²SCAN+SOC single point with density of states (6 atoms, 363 k-points, 2,904-point k-mesh for the density of states): 19 s on 16 vCPUs (AMD EPYC).", "Together these used 33 vCPU-minutes."]}}